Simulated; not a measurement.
{"formula": "LaAu3Si2", "space_group": "C2/m", "property": "plasma frequency and Fermi velocity", "method": {"name": "r²SCAN", "program": "The DFT code and BoltzTraP2 26.3.1", "known_error": "In our tests on 28 metals, its plasma frequencies missed the measured ones by 13% in the median and were mostly too high, most of all in the magnets Fe and FeSn, at 1.7 and 2.6 times the measured."}, "notes": ["BoltzTraP2 interpolated the bands from 1938 irreducible k-points. The sums over the Fermi surface are at 300 K, without spin–orbit coupling. The plasma frequency is Drude's, unscreened. All electrons are taken to have one mean free path λ, which isn't calculated. Correlations that make electrons heavier are left out."], "structure": {"cell": {"a": 15.911, "b": 4.327, "c": 7.572, "beta": 114.7}, "sites": [["La", "4i", 0.1521, 0, 0.0735], ["Au", "4i", 0.0411, 0, 0.3584], ["Au", "4i", 0.3174, 0, 0.5903], ["Au", "4i", 0.3836, 0, 0.2758], ["Si", "4i", 0.1866, 0, 0.6823], ["Si", "4i", 0.4863, 0, 0.8348]], "relaxed_in": "r²SCAN", "starting_structure": "a calculated one from the Alexandria database"}, "values": {"plasma_frequency_eV": 3.55, "rms_fermi_velocity_1e5_m_per_s": 5.28, "resistivity_times_mean_free_path_1e-16_ohm_m2": 22.7, "lowest_plasma_frequency_eV": 2.6, "highest_plasma_frequency_eV": 4.34, "resistivity_times_mean_free_path_along_best_axis_1e-16_ohm_m2": 16.1, "resistivity_times_mean_free_path_along_worst_axis_1e-16_ohm_m2": 36.9}, "ground_state": {"method": "r²SCAN", "program": "dft", "energy_above_hull_meV_per_atom": 39, "magnetic_order": "none"}, "notes_on_the_results": {"notes": ["The plasma frequency is 4.34 eV along b, 3.50 at 9° from a and 2.60 at 9° from the normal to the ab plane, with a root mean square of 3.55. On their own k-mesh, these sums have 0.34 states per eV and atom at the Fermi level.", "The resistivity times λ is 16.1 × 10⁻¹⁶ Ω m² along b, 23.4 at 10° from a and 36.9 at 10° from the normal to the ab plane, with a harmonic mean of 22.7."]}, "run_times": {"this_property": ["r²SCAN single point with band energies, 8 runs (12 atoms, 192 k-points): from 14 s (bands at 95 k-points) to 39 s (bands at 969 k-points) on 16 vCPUs (AMD EPYC), summing to 3.8 min.", "BoltzTraP2, band interpolation and Boltzmann transport, 4 runs (12 atoms, 6 bands): from 5 s (95 irreducible k-points) to 22 s (1,938 irreducible k-points) on 4 vCPUs (AMD EPYC), summing to 39 s.", "Together these used 63 vCPU-minutes."]}}